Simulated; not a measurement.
{"formula": "Mg2VO4", "space_group": "I4_1/amd", "property": "lattice thermal conductivity", "of": {"temperature_K": 600}, "method": {"name": "the phonons' Boltzmann equation with three-phonon, four-phonon and isotope scattering but none by spins, and wave-like tunnelling between branches, on forces from r²SCAN+U", "program": "The DFT code, phono3py 4.13 and FourPhonon 1.3, with our own scripts for the force constants", "known_error": "Our test against measurement left out runs that failed such a check."}, "notes": ["The crystal is taken as perfectly ordered, and any mixing of its elements on one kind of site, as in a solid solution, would usually lower the conductivity, and greatly if their masses differ widely.", "The forces are those of the ferromagnetic state that was calculated, at 0 K. Heat that the spins carry is left out, and so is their scattering of phonons. That scattering would lower the lattice's part, above all where the spins are disordered. In our test at 300 K, MnF₂, MnO and MnTe, and NiO and Fe₂O₃ with a U, came out at 0.7 to 1.4 times their measured conductivities, but Cr₂O₃ at 3.4 times.", "Wavevectors q are in the reciprocal axes of the conventional cell.", "The remaining notes are on the crystal's structure and ground state.", "A real form can lie above another if it is made at high pressure or temperature. DFT can also misrank two forms, as r²SCAN puts rutile above anatase, and hcp Co above bcc.", "r²SCAN+U can choose the wrong magnetic order, or give one to a crystal that really has none.", "A U can give moments to a compound with one d electron that really has none, as it does the metal SrVO₃, and VO₂, whose ions really pair."], "caution": "Some of these results are doubtful; see the notes after them.", "structure": {"origin_choice": 2, "cell": {"a": 5.84, "c": 8.467}, "sites": [["Mg", "8c", 0, 0, 0], ["V", "4b", 0, 0.25, 0.375], ["O", "16h", 0, 0.0018, 0.2454]], "relaxed_in": "r²SCAN+U (U = 1 eV on V)", "starting_structure": "a calculated one from the Materials Project"}, "values": {"conductivity_W_per_m_K": null}, "ground_state": {"method": "r²SCAN+U", "program": "dft", "energy_above_hull_meV_per_atom": 43, "magnetic_order": "ferromagnetic", "kind_of_order_is_decided_in_this_method": false}, "notes_on_the_results": {"notes": ["The conductivity isn't settled, since the fitted force constants miss the harmonic forces by 7.2%, where the limit is 5%. That is a failure of the fit, which in a magnet or a metal can come of the electrons changing their state as the atoms move.", "The solution itself came to 7.31 W/(m K), as a mean over directions. That and the figures below may be far off, and count as no values. The force constants were fitted to the forces in 72 randomly displaced supercells, with Born charges found by perturbation theory with PBEsol+U, on the crystal as relaxed in that.", "By direction, the solution came to 7.40 W/(m K) in the plane of a and b, and 7.13 along c.", "The heat capacity is 3.69 MJ/(m³ K). In displacements as large as classical thermal motion's, the cubic forces are 25% of the harmonic ones. The strongest bonds set that figure, which says little of a loosely held atom. Over all the modes, most of which carry little heat, the phonons' widths are on average 3.5% of their frequencies. Four-phonon collisions make 9% of the scattering of those that carry the heat.", "Half of the heat is carried by phonons below 100 cm⁻¹, and nine tenths below 320, in a spectrum that reaches 819. Half is carried by free paths of over 16 nm, in modes that hold 0.75% of the heat capacity. Half is carried by phonons that are faster than 4.9 km/s, and half by those that live longer than 2.8 ps. These medians follow whichever modes still carry the heat, so more scattering can raise them.", "By frequency, in steps of 50 cm⁻¹ from zero, the shares of the heat are 16, 30, 22, 10, 6, 5, 4 and 2%, with 5% above 400. By branch, counted from the lowest at each wavevector, the first 6 carry 20, 33, 22, 1, 1 and 1%, and the other 36 together 22%.", "These are the 8 modes with the largest shares of the heat on this mesh of 490 wavevectors, each with its number of equivalent wavevectors, its frequency, speed and lifetime, and their joint share: branch 2 at q = (1/7, 0, 0), ×4, 42 cm⁻¹, 5.1 km/s, 41 ps, 7.7%; branch 3 at q = (1/7, 0, 1/5), ×8, 101 cm⁻¹, 8.7 km/s, 6.4 ps, 5.7%; branch 3 at q = (1/7, 0, 0), ×4, 71 cm⁻¹, 8.6 km/s, 8.8 ps, 4.6%; branch 2 at q = (1/7, 1/7, 0), ×4, 59 cm⁻¹, 5.0 km/s, 21 ps, 3.4%; branch 2 at q = (0, 0, 1/5), ×2, 41 cm⁻¹, 5.1 km/s, 35 ps, 3.1%; branch 1 at q = (0, 0, 1/5), ×2, 41 cm⁻¹, 5.1 km/s, 35 ps, 3.1%; branch 2 at q = (1/7, 1/7, 1/5), ×8, 71 cm⁻¹, 4.9 km/s, 11 ps, 2.8%; branch 1 at q = (1/7, 1/7, 0), ×4, 58 cm⁻¹, 4.9 km/s, 14 ps, 2.1%. The modes nearest Γ also stand for the longer waves that the mesh misses, so their shares, and those of the lowest frequencies, depend on the mesh.", "It would be 10% higher without four-phonon scattering, the same with one isotope of each element, and 1% lower by relaxation times, which treat every collision as resisting the flow. Tunnelling between modes gives 15% of it, or 1.1 W/(m K), which is left out of the shares of the heat above. Tunnelling isn't calculated again for any figure in grains, with one isotope or without four-phonon scattering. Our own correction for the longest sound waves, which phono3py's mesh samples poorly, gives 13% of the conductivity. In grains of 100 nm, whose walls scatter every phonon, it is 5.68 W/(m K), or 78% as much.", "A separate calculation of its harmonic spectrum, by frozen waves, found no imaginary mode at its own wavevectors.", "The remaining notes are on the crystal's structure and ground state.", "Another structure of this formula, one built by analogy in space group Imma, lies 29 meV per atom below the crystal.", "The magnetic order is undecided, since the lowest states are too close to rank with confidence.", "The gap depends on the order: in r²SCAN+U and on the same k-points, another state, with opposed spins and no net moment, has a gap that is 0.11 eV wider."]}, "run_times": {"this_property": ["Drawing of randomly displaced supercells: 2 s on 4 vCPUs (AMD EPYC).", "r²SCAN+U single point, 76 runs (spin-polarised): from 16 s (42 atoms, 12 k-points) to 4.0 min (70 atoms, 12 k-points) on 16 vCPUs (AMD EPYC), summing to 1.8 h.", "PBEsol+U single point, 5 runs (14 atoms, spin-polarised): from 5 s (75 k-points, light settings) to 15 s (8×8×8 k-mesh) on 4 vCPUs (AMD EPYC), summing to 40 s.", "PBEsol+U search for the lowest filling of the orbitals, 2 runs (14 atoms, 16 k-points, spin-polarised, light settings): 3 to 30 s each on 4 vCPUs (AMD EPYC).", "PBEsol+U relaxation (14 atoms, 5×5×5 k-mesh, spin-polarised, 6 steps): 15 s on 4 vCPUs (AMD EPYC).", "PBEsol+U relaxation (14 atoms, 7×7×7 k-mesh, spin-polarised, 2 steps): 6 s on 16 vCPUs (AMD EPYC).", "PBEsol+U single point with band energies (14 atoms, 7×7×7 k-mesh, bands at 96 k-points, spin-polarised): 9 s on 16 vCPUs (AMD EPYC).", "PBEsol+U single point with band energies, 2 runs (14 atoms, 7×7×7 k-mesh, spin-polarised): 12 s (bands at 18 k-points) and 12 s (bands at 6 k-points) on 4 vCPUs (AMD EPYC).", "PBEsol+U DFPT permittivity and Born charges with their ground state (14 atoms, 7×7×7 k-mesh, spin-polarised): 2.7 min on 16 vCPUs (AMD EPYC).", "phono3py and FourPhonon, phonon Boltzmann transport with three-phonon scattering and randomly sampled four-phonon processes, after a fit of force constants to given forces (14 atoms, 490 three-phonon q-points): 3.5 min on 16 vCPUs (AMD EPYC).", "Together these used 30 vCPU-hours."]}}